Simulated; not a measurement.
{"formula": "HoOs2Si2", "space_group": "I4/mmm", "property": "plasma frequency and Fermi velocity", "method": {"name": "r²SCAN", "program": "Our DFT code and BoltzTraP2 26.3.1", "known_error": "In our tests on 28 metals, its plasma frequencies missed the measured ones by 13% in the median and were mostly too high, most of all in the magnets Fe and FeSn, at 1.7 and 2.6 times the measured."}, "notes": ["BoltzTraP2 interpolated the bands from 264 irreducible k-points. The sums over the Fermi surface are at 300 K, without spin–orbit coupling. The plasma frequency is Drude's, unscreened. All electrons are taken to have one mean free path λ, which isn't calculated. Correlations that make electrons heavier are left out.", "The remaining notes are on the crystal's structure and ground state.", "Ho is calculated as trivalent, with its 4f electrons held in the core, so their moment and levels are left out. Its PAW file is pslibrary's, regenerated with an added f projector that was set by agreement with VASP.", "The ground state's values with spin–orbit coupling are our DFT code's without it, plus the changes that VASP finds in r²SCAN, since our DFT code can't add it with our PAW files that hold 4f electrons in the core."], "structure": {"cell": {"a": 4.154, "c": 9.572}, "sites": [["Ho", "2a", 0, 0, 0], ["Os", "4d", 0, 0.5, 0.25], ["Si", "4e", 0, 0, 0.3714]], "relaxed_in": "r²SCAN", "starting_structure": "a measured one from the Crystallography Open Database"}, "values": {"plasma_frequency_eV": 4.84, "rms_fermi_velocity_1e5_m_per_s": 5.42, "resistivity_times_mean_free_path_1e-16_ohm_m2": 11.9, "lowest_plasma_frequency_eV": 4.44, "highest_plasma_frequency_eV": 5.57, "resistivity_times_mean_free_path_along_best_axis_1e-16_ohm_m2": 9.21, "resistivity_times_mean_free_path_along_worst_axis_1e-16_ohm_m2": 13.9}, "ground_state": {"method": "r²SCAN", "program": "our DFT code", "energy_above_hull_meV_per_atom": 0, "magnetic_order_without_4f_moments": "none"}, "notes_on_the_results": {"notes": ["The plasma frequency is 4.44 eV in the ab plane and 5.57 along c, with a root mean square of 4.84.", "The resistivity times λ is 13.9 × 10⁻¹⁶ Ω m² in the ab plane and 9.21 along c, with a harmonic mean of 11.9."]}, "run_times": {"this_property": ["Our DFT code, r²SCAN single point with band energies, 3 runs (5 atoms, 512 k-points): from 9 s (bands at 89 k-points) to 17 s (bands at 320 k-points) on 4 vCPUs (AMD EPYC), summing to 38 s.", "BoltzTraP2, band interpolation and Boltzmann transport, 2 runs (5 atoms, 5 bands): 8 s (89 irreducible k-points) and 8 s (264 irreducible k-points) on 4 vCPUs (AMD EPYC).", "Together these used 3.6 vCPU-minutes."]}}